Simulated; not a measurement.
{"formula": "ErRh3Si2", "space_group": "P6/mmm", "property": "Bader charges", "method": {"name": "r²SCAN, with Bader's analysis of the density", "program": "our DFT code", "known_error": "In our tests on ten compounds of lanthanides with 4f in the core, our DFT code's charge on the lanthanide was 0.03 to 0.08 e higher than VASP's, and no other element's differed by more."}, "notes": ["A Bader charge is not an oxidation state: in a salt it's usually smaller, and in an alloy it also counts how the atoms share the space.", "Our own script averages the atoms' charges, and gives any maximum of the density on a bond between two like atoms of a non-metal or metalloid to those atoms.", "Electrons between the atoms, as in an electride, count as an atom's unless the density has a maximum there.", "The remaining notes are on the crystal's structure and ground state.", "A real form can lie above another if it is made at high pressure or temperature. DFT can also misrank two forms, as r²SCAN puts rutile above anatase, and hcp Co above bcc.", "Er is calculated as trivalent, with its 4f electrons held in the core, so their moment and levels are left out. Its PAW file is pslibrary's, regenerated with an added f projector that was set by agreement with VASP."], "caution": "The crystal's structure or ground state is in some doubt; see the notes after the results.", "values": {"mean_charges_e": {"Er": 1.77, "Rh": -0.99, "Si": 0.6}, "mean_basin_volumes_Å3": {"Er": 15.6, "Rh": 18.5, "Si": 11.5}}, "structure": {"cell": {"a": 5.468, "c": 3.638}, "sites": [["Er", "1a", 0, 0, 0], ["Rh", "3g", 0.5, 0, 0.5], ["Si", "2c", "1/3", "2/3", 0]], "relaxed_in": "r²SCAN", "starting_structure": "a calculated one from the Materials Project"}, "ground_state": {"method": "r²SCAN", "program": "our DFT code", "energy_above_hull_meV_per_atom": 55, "magnetic_order_without_4f_moments": "none"}, "notes_on_the_results": {"notes": ["The remaining notes are on the crystal's structure and ground state.", "The crystal lies 55 meV per atom above another structure of this formula, one from the Materials Project in space group Imma."]}, "run_times": {"this_property": ["Our DFT code, r²SCAN single point with Bader charges (6 atoms, 1,134 k-points): 27 s on 4 vCPUs (AMD EPYC)."]}}